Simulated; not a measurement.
{"material": "amorphous SiO₂/largely crystalline HfO₂ with an oxide layer of 75% Sr and 25% V", "family": "dipole layers between amorphous silica and largely crystalline hafnia", "design": {"dopant": "V", "codopant": "Sr", "share": 75}, "added_cations_1e14_per_cm2": {"Sr": 5.44, "V": 1.81}, "method": "Learned potentials made this structure. NEP89 quenched the two films, and PET-MAD relaxed them, and then, with every mass set to 25 u, melted the middle of the stack at 5000 K, held it at 3200 K for 4.5 ps, cooled it to 1400 K in 9 ps and then to 100 K, and relaxed it. r²SCAN at 500 eV (PAW, Γ point, dipole correction) then relaxed it for up to 12 steps, towards 0.12 eV/Å. Atoms tagged 0 stayed where the potentials put them, and those tagged 2 moved as one body. The undoped stacks' and crystalline oxides' values were calculated beforehand in the DFT code, with the same PAW files. A threshold shift is the vacuum step of a blank, which is the same stack with a layer of HfO₂, less this stack's.", "check_against_measurements": "This method missed its check: for six elements, differences between mean shifts were 0.32 V off, where 0.25 was allowed and predicting no change gives 0.44. That supports a large change's direction, and not its size. The other quantities are unchecked. Measured with Sr alone, in other stacks: the most negative of five caps of unknown dose (Kirsch et al., Applied Physics Letters, 2008), whose shifts were 0.25 to 0.6 V in size (Sivasubramani et al., VLSI Symposium 2007). No measured shift was compared for V.", "limits": "There is no silicon channel, gate metal or fixed charge, and the layer was put at the interface by hand. The potentials have no explicit long-range electrostatics. PET-MAD's energies favour large dipoles more than r²SCAN's do, so it probably exaggerates differences between layers. The slab's free faces can set its gap. The melt's height is fixed by an assumed volume for each oxide, which the added thickness mostly repeats.", "note": "This is one small glass. Its step scatters from glass to glass by 0.6 to 1.2 V, depending on the layer, so only the mean of many is a prediction. A state's shares are as the DFT code divides it among the atoms, and another division would give other shares.", "zero_of_the_shifts": "The blank only adds HfO₂ to HfO₂, which should shift nothing, yet its vacuum step lies 0.26 ± 0.05 V from that of the stack with no layer, for an unknown cause. So the zero of these shifts is unsure by about that much, and those from the blank were mostly more negative than the measured ones.", "threshold_shift_of_all_cells_V": {"mean": -0.966, "standard_error": 0.083, "cells": 128, "mean_from_the_stack_with_no_layer": -0.702}, "r2SCAN": {"vacuum_step_hafnia_less_silica_eV": -0.622, "slab_gap_eV": 1.988, "highest_filled_state_shares": {"O": 0.93, "Si": 0.0, "Hf": 0.04, "Sr": 0.03, "V": 0.01}, "lowest_empty_state_shares": {"O": 0.28, "Si": 0.01, "Hf": 0.01, "Sr": 0.01, "V": 0.69}, "threshold_shift_V": -0.971, "largest_force_left_eV_per_angstrom": 0.09, "dopants": {"Sr": {"effective_coordination_number": 5.32, "oxygen_bond_angstrom": 2.505, "share_of_its_oxygens_on_Si": 0.19, "share_of_its_oxygens_on_Hf": 0.73}, "V": {"effective_coordination_number": 3.92, "oxygen_bond_angstrom": 1.72, "share_of_its_oxygens_on_Si": 0.44, "share_of_its_oxygens_on_Hf": 0.33}}, "Si_O_Si_bridges": 45, "oxygens_on_one_Si": 6, "O_O_bonds": 0}, "structure_from_the_learned_potentials": {"cell_angstrom": [10.5, 10.5, 29.0], "elements": "O O O Si O Si O Si O O O Si Si O Si O Si O O Si O O O Si Si O O O Si Si O Si O Si O Si O Si O Si O O Si O Si O O O O Si O O O O O O O O O O Si O Si O Si O O O O O Si O O O O O Hf O Hf Hf Hf Hf O O O O Hf O O Hf O O Hf O O Hf O O Hf O O O Hf O O O O Hf O Hf Hf O O O Hf O Hf O Hf O Hf O O Hf O O O O O O O O O O Hf Hf O Hf O Hf O O Hf O Sr O V O O O O Sr O V Sr O O O O Sr Sr Sr O", "tags": "0001011001011100000101101101110001101010100110110100101011000011010100011111211122112121222222122211211121212212221112121112222121121121221221121111111111111111111", "positions_angstrom": [[5.747, 2.725, 7.484], [1.735, 3.892, 5.515], [0.318, 4.396, 7.662], [6.143, 3.185, 8.965], [6.294, 5.914, 7.344], [4.401, 5.959, 12.746], [2.194, 4.078, 9.695], [0.259, 4.372, 6.034], [9.318, 0.576, 5.254], [8.469, 5.818, 12.119], [5.131, 6.697, 5.248], [0.495, 8.604, 11.774], [0.903, 4.917, 9.133], [3.479, 3.136, 11.92], [8.843, 1.992, 5.914], [10.344, 5.91, 5.631], [7.461, 5.685, 8.446], [9.013, 8.357, 5.894], [1.593, 8.544, 7.618], [6.645, 9.233, 10.722], [6.5, 4.325, 5.293], [5.707, 8.897, 9.496], [9.861, 9.74, 12.05], [5.953, 2.95, 5.895], [1.698, 7.99, 9.124], [5.98, 5.668, 12.315], [3.918, 0.04, 8.48], [10.282, 4.995, 10.333], [10.095, 5.536, 11.894], [4.276, 8.967, 8.784], [9.634, 3.344, 5.424], [9.035, 6.769, 6.096], [1.346, 0.962, 8.286], [3.523, 4.137, 10.662], [5.88, 5.151, 16.692], [6.416, 5.857, 5.715], [0.722, 8.742, 10.173], [2.049, 9.017, 6.135], [6.598, 1.829, 9.738], [10.226, 0.905, 8.317], [7.155, 6.4, 9.869], [4.352, 7.884, 7.587], [3.193, 3.701, 6.243], [1.438, 6.43, 8.964], [7.131, 6.439, 11.483], [0.735, 9.336, 5.278], [3.15, 8.355, 9.765], [4.889, 3.914, 9.72], [9.304, 1.963, 7.483], [6.703, 1.476, 11.301], [8.743, 6.346, 7.668], [9.842, 10.011, 7.59], [0.15, 4.602, 13.032], [4.4, 3.028, 5.33], [8.068, 9.711, 10.165], [3.531, 5.275, 6.724], [4.098, 4.746, 13.852], [3.583, 5.658, 11.361], [7.236, 1.981, 5.579], [2.794, 10.474, 6.242], [9.833, 9.723, 5.99], [7.792, 6.409, 5.14], [9.102, 0.171, 10.979], [8.228, 1.257, 11.808], [3.943, 6.858, 6.35], [9.942, 0.984, 9.897], [7.516, 4.09, 8.763], [0.183, 7.064, 12.037], [2.828, 7.73, 5.537], [3.059, 2.506, 7.366], [2.815, 0.906, 7.595], [5.992, 10.494, 11.585], [1.059, 0.092, 18.434], [2.264, 2.485, 20.023], [3.584, 5.31, 18.571], [0.317, 2.709, 18.137], [0.473, 5.634, 23.43], [4.288, 8.013, 17.949], [0.18, 6.335, 16.312], [0.308, 1.459, 19.726], [2.224, 8.299, 22.325], [7.472, 5.635, 23.43], [7.25, 0.572, 17.793], [9.139, 0.391, 19.65], [7.474, 6.887, 21.846], [5.701, 9.856, 16.036], [9.222, 8.298, 22.328], [4.194, 2.905, 18.053], [7.471, 4.163, 22.042], [5.72, 3.048, 22.332], [0.472, 9.414, 22.042], [9.221, 4.487, 23.857], [7.474, 0.383, 23.436], [7.47, 1.637, 21.854], [5.687, 2.895, 20.189], [0.473, 0.382, 23.436], [5.727, 9.736, 23.857], [2.222, 4.485, 23.859], [2.172, 3.796, 17.883], [2.217, 2.187, 16.397], [7.475, 9.416, 22.038], [5.676, 8.229, 20.235], [7.462, 7.183, 19.732], [6.292, 3.396, 14.472], [5.717, 1.679, 23.808], [5.75, 0.34, 19.782], [2.221, 6.927, 23.797], [9.326, 4.078, 18.452], [5.722, 6.93, 23.799], [3.971, 5.635, 23.428], [5.604, 4.358, 18.434], [3.969, 4.162, 22.039], [9.22, 9.734, 23.86], [9.224, 1.677, 23.808], [0.348, 6.887, 19.672], [0.296, 7.611, 17.823], [5.73, 9.523, 17.996], [2.22, 1.675, 23.81], [2.243, 0.339, 16.911], [5.72, 4.489, 23.854], [4.169, 1.609, 19.692], [8.884, 5.766, 19.392], [1.892, 4.922, 16.249], [2.22, 3.045, 22.334], [0.472, 6.886, 21.844], [3.973, 6.888, 21.844], [2.225, 9.733, 23.855], [1.647, 7.386, 15.155], [9.225, 6.928, 23.802], [9.23, 2.88, 20.212], [2.19, 7.721, 20.146], [0.472, 1.635, 21.852], [9.436, 4.748, 16.577], [3.886, 0.332, 18.038], [9.22, 3.047, 22.333], [4.062, 7.005, 19.63], [3.969, 1.636, 21.852], [5.725, 8.299, 22.325], [9.271, 8.124, 20.227], [3.975, 0.382, 23.435], [3.977, 9.415, 22.041], [7.42, 3.229, 18.255], [7.464, 1.498, 19.584], [0.472, 4.162, 22.042], [3.904, 6.477, 16.065], [9.307, 7.185, 15.338], [1.611, 8.983, 14.648], [4.291, 1.813, 14.176], [6.833, 8.036, 11.809], [5.911, 5.81, 19.705], [4.287, 7.316, 13.556], [7.689, 5.447, 15.03], [3.042, 9.667, 15.264], [5.001, 3.119, 13.444], [5.018, 9.578, 13.826], [1.635, 9.071, 12.859], [0.794, 5.086, 18.838], [0.583, 9.937, 15.596], [7.286, 8.212, 18.061], [5.825, 1.812, 16.286], [1.866, 3.473, 14.155], [9.265, 9.531, 17.522], [6.038, 2.655, 12.09]]}, "structure_after_r2SCAN": {"cell_angstrom": [10.5, 10.5, 29.0], "elements": "O O O Si O Si O Si O O O Si Si O Si O Si O O Si O O O Si Si O O O Si Si O Si O Si O Si O Si O Si O O Si O Si O O O O Si O O O O O O O O O O Si O Si O Si O O O O O Si O O O O O Hf O Hf Hf Hf Hf O O O O Hf O O Hf O O Hf O O Hf O O Hf O O O Hf O O O O Hf O Hf Hf O O O Hf O Hf O Hf O Hf O O Hf O O O O O O O O O O Hf Hf O Hf O Hf O O Hf O Sr O V O O O O Sr O V Sr O O O O Sr Sr Sr O", "tags": "0001011001011100000101101101110001101010100110110100101011000011010100011111211122112121222222122211211121212212221112121112222121121121221221121111111111111111111", "positions_angstrom": [[5.747, 2.725, 7.484], [1.735, 3.892, 5.515], [0.318, 4.396, 7.662], [6.154, 3.176, 8.96], [6.294, 5.914, 7.344], [4.309, 5.918, 12.659], [2.178, 4.049, 9.611], [0.259, 4.372, 6.034], [9.318, 0.576, 5.254], [8.401, 5.746, 12.046], [5.131, 6.697, 5.248], [0.419, 8.581, 11.703], [0.885, 4.915, 9.123], [3.438, 3.086, 11.797], [8.843, 1.992, 5.914], [10.344, 5.91, 5.631], [7.461, 5.685, 8.446], [9.013, 8.357, 5.894], [1.593, 8.544, 7.618], [6.628, 9.217, 10.707], [6.5, 4.325, 5.293], [5.677, 8.867, 9.497], [9.788, 9.708, 12.022], [5.953, 2.95, 5.895], [1.672, 7.985, 9.119], [5.909, 5.659, 12.273], [3.918, 0.04, 8.48], [10.251, 4.967, 10.294], [10.032, 5.513, 11.85], [4.253, 8.962, 8.786], [9.634, 3.344, 5.424], [9.035, 6.769, 6.096], [1.346, 0.962, 8.286], [3.503, 4.114, 10.569], [5.63, 5.113, 16.522], [6.416, 5.857, 5.715], [0.648, 8.742, 10.107], [2.049, 9.017, 6.135], [6.608, 1.809, 9.702], [10.226, 0.905, 8.317], [7.108, 6.411, 9.84], [4.352, 7.884, 7.587], [3.193, 3.701, 6.243], [1.43, 6.425, 8.964], [7.077, 6.42, 11.455], [0.735, 9.336, 5.278], [3.115, 8.368, 9.765], [4.886, 3.912, 9.666], [9.304, 1.963, 7.483], [6.673, 1.462, 11.272], [8.743, 6.346, 7.668], [9.842, 10.011, 7.59], [0.088, 4.58, 12.981], [4.4, 3.028, 5.33], [8.035, 9.713, 10.12], [3.531, 5.275, 6.724], [3.968, 4.691, 13.727], [3.543, 5.631, 11.246], [7.236, 1.981, 5.579], [2.794, 10.474, 6.242], [9.833, 9.723, 5.99], [7.792, 6.409, 5.14], [9.062, 0.164, 10.956], [8.197, 1.254, 11.786], [3.943, 6.858, 6.35], [9.933, 0.974, 9.894], [7.516, 4.09, 8.763], [0.094, 7.048, 11.958], [2.828, 7.73, 5.537], [3.059, 2.506, 7.366], [2.815, 0.906, 7.595], [5.967, 10.479, 11.55], [0.783, -0.008, 18.278], [1.998, 2.446, 19.766], [3.319, 5.22, 18.381], [0.025, 2.614, 17.894], [0.204, 5.595, 23.199], [4.026, 7.929, 17.736], [-0.066, 6.209, 16.045], [0.037, 1.404, 19.516], [1.955, 8.26, 22.094], [7.202, 5.596, 23.199], [7.028, 0.462, 17.631], [8.879, 0.337, 19.494], [7.204, 6.848, 21.615], [5.443, 9.812, 15.886], [8.953, 8.259, 22.097], [3.955, 2.813, 17.832], [7.201, 4.124, 21.811], [5.45, 3.008, 22.101], [0.202, 9.375, 21.811], [8.951, 4.448, 23.626], [7.204, 0.344, 23.205], [7.201, 1.598, 21.623], [5.421, 2.853, 19.976], [0.203, 0.343, 23.205], [5.458, 9.697, 23.626], [1.953, 4.446, 23.629], [1.911, 3.686, 17.73], [1.974, 2.038, 16.248], [7.206, 9.377, 21.808], [5.412, 8.188, 19.986], [7.201, 7.102, 19.51], [6.109, 3.326, 14.381], [5.448, 1.64, 23.578], [5.505, 0.299, 19.598], [1.951, 6.888, 23.567], [9.05, 4.002, 18.219], [5.453, 6.891, 23.569], [3.702, 5.596, 23.197], [5.337, 4.29, 18.244], [3.699, 4.123, 21.809], [8.951, 9.695, 23.629], [8.954, 1.638, 23.578], [0.081, 6.796, 19.445], [0.03, 7.472, 17.572], [5.479, 9.44, 17.848], [1.95, 1.636, 23.58], [1.999, 0.206, 16.78], [5.45, 4.45, 23.623], [3.918, 1.547, 19.491], [8.607, 5.692, 19.151], [1.642, 4.787, 16.063], [1.951, 3.006, 22.104], [0.202, 6.848, 21.614], [3.703, 6.848, 21.614], [1.955, 9.694, 23.624], [1.442, 7.259, 14.937], [8.955, 6.889, 23.571], [8.96, 2.833, 19.983], [1.917, 7.643, 19.905], [0.203, 1.596, 21.622], [9.148, 4.671, 16.344], [3.612, 0.213, 17.918], [8.951, 3.008, 22.103], [3.795, 6.934, 19.416], [3.7, 1.597, 21.622], [5.456, 8.26, 22.095], [9.011, 8.058, 19.975], [3.705, 0.343, 23.204], [3.707, 9.376, 21.811], [7.144, 3.142, 18.025], [7.214, 1.447, 19.394], [0.203, 4.123, 21.812], [3.654, 6.383, 15.906], [9.124, 7.075, 15.014], [1.432, 8.876, 14.514], [4.118, 1.734, 14.036], [6.819, 8.018, 11.784], [5.639, 5.749, 19.505], [4.156, 7.269, 13.458], [7.398, 5.44, 14.87], [2.845, 9.52, 15.194], [4.839, 3.054, 13.328], [4.774, 9.559, 13.702], [1.599, 9.051, 12.73], [0.521, 4.969, 18.663], [0.364, 9.809, 15.432], [7.025, 8.11, 17.827], [5.647, 1.729, 16.151], [1.71, 3.319, 14.068], [9.029, 9.444, 17.414], [5.968, 2.637, 12.016]]}, "run_times": ["melt and quench of 2 cells with the learned potential PET-MAD, 64 runs (163 atoms): 2,560 to 5,248 s each on 4 vCPUs (AMD EPYC, Intel Xeon).", "r²SCAN relaxation, 128 runs (163 atoms): 107 to 1,574 s each on 16 vCPUs (AMD EPYC, Intel Xeon).", "HSE06 single point, 4 runs (163 atoms): 439 to 1,027 s each on 16 vCPUs (AMD EPYC, Intel Xeon)."]}